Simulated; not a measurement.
{"film": "amorphous In–Ga–Zn oxide (In:Ga:Zn = 3:2:1)", "defect": "an oxygen vacancy", "series": "Oxygen vacancies in amorphous In–Ga–Zn oxide (In:Ga:Zn = 3:2:1), from site to site", "method": "Plane-wave PAW DFT in our DFT code, at the one k-point (¼, ¼, ¼) and at the film's own fixed lattice. r²SCAN found the structures, with the middle of a smooth cutoff at 330 eV in the searches and then at 540 eV. HSE06, DD-PBE0 and HISS are single points at those structures, at 510 eV. DD-PBE0 has 1/ε∞ = 0.267 of exact exchange, by the film's calculated ε∞, and HISS is a double range-separated hybrid. An even number of electrons was relaxed without spin, and then tested for a lower magnetic state in r²SCAN, but in the hybrids only at saddles with a narrow gap. \"HSE06, relaxed\" is no single point, but has each structure converged again in HSE06. At each charge DFT relaxed starting structures about the site, and for a full shell that stayed there a learned potential proposed more. The lowest form at the site was taken, which needn't be the lowest in the cell. Where hops were searched, it then settled, step by step, into any lower minimum that it reaches with its electrons kept, either over less than 0.2 eV or, if that minimum is no hop away, by a way no higher than its lowest hop. Values are for the settled form unless they say otherwise. A vacancy lies at that O site of the perfect film which is left over when all O are matched to those by the least movement, so it can move while trapped electrons stay on some of the same metals. An ionised one often settles at another site, and its main level then includes that move. Annealing, which wasn't done, would let an ionised one find lower sites and the glass close up further about it, and so raise its levels. A formation energy has the Fermi level at the conduction edge, counts O from ½O₂ and H from ½H₂ at rest, and has Kumagai and Oba's correction for a charge's images. A level (q/q′) is the Fermi level at which those charges tie. Levels are counted from the same method's conduction edge in the perfect cell, with its atoms at rest, so a negative one is in the gap and a positive one in the band. That edge is at Γ, from a 2×2×2 mesh. Electrons that spread over more than a quarter of the atoms are the band's, and give no value. Atoms' shares and charges, lengths and harmonic wavenumbers are r²SCAN's. A free energy adds the ideal gas and three modes for each atom that comes or goes, and no other change in the film's vibrations or edges. To see whether the glass itself had relaxed, each full shell's form was undone, with any missing O put back in the best of up to 25 holes. A form one hop away wasn't, and may include such a gain. It's the end of one of the lowest few hops, and others may end lower. In, Ga and Zn count as bonded to O within 2.65, 2.35 and 2.5 Å, and to H within 2.45, 2.2 and 2.25. A bond to O is broken or made if it passes that by 0.15 Å on both sides. Coordinates are in Å from the O, the vacant site, the H or the middle of two H.", "film's_making": "The film is modelled by 8 cubic, periodic and stoichiometric cells of 174 atoms, with no surface and no hydrogen of their own. A learned potential cooled each from a melt, at 10 K/ps from 1,900 to 700 K, at no pressure. r²SCAN relaxed the cells to zero pressure, though a cube keeps a shear stress of about 1 GPa, and aged them: it put a vacancy (neutral, and +2) or a proton at each O, or a hydride beside each metal atom, relaxed, undid that and relaxed again, and kept any form that was over 0.04 eV lower with no O–O or metal–metal bond. A wider search can still find lower ones. A sputtered or ALD film isn't made so, and its structure may differ.", "known_errors": "At 34 sites r²SCAN's search was repeated with twice the effort and another seed. Of their 60 forms, 49 kept their energy within 0.05 eV. Seven came out lower, by up to 0.4 eV (about 30% of r²SCAN's gap), and four higher, by up to 0.75. Forms in five compositions were relaxed again in cells eight times as large, in r²SCAN at the lower cutoff and with no new search. Some bare vacancies then gave their electrons to the band, and fell by 0.4 to 1.5 eV (30% of r²SCAN's gap or more), so the small cell can hold forms that a film wouldn't. They were all three neutral ones whose filled level lay within 0.3 eV of the conduction edge, three of 13 from there to 0.7, and seven of nine at +1 within 0.6, but none of 13 deeper forms. With electrons kept at the defect, 39 levels moved by 0.05 eV (root mean square; 4% of that gap), and 81 formation energies by 0.06, but 20 others, in which more than five atoms move over 0.5 Å, by 0.18 (15%). At the same structures, 16 r²SCAN levels differed in VASP by 0.04 eV, and 40 formation energies by 0.07 (root mean squares; 3 and 5% of the gap). From each method's conduction edge, 29 levels lay on average 0.57 eV higher in r²SCAN than in the RPA with G₀W₀'s edge, and 0.40 higher in HSE06 (19 and 14% of G₀W₀'s gap). DD-PBE0's and HISS's differed from the RPA's by 2 and 5% of it (root mean squares), though their gaps are 17% wider. Where the ionised vacancy barely stays at its site, how far it settles depends on the search. ", "lab_check": "We found no measured thermodynamic level or formation energy of this defect in an amorphous film, so those and their trends with composition are unchecked. In crystalline ZnO, each method makes the vacancy deep, with no stable +1 charge, as is observed. Its filled level's depth there was 32% (1.0 eV) less than its absorption peak's energy in HSE06, which misses our bar of 0.8 eV, and 9 to 11% less in DD-PBE0 and HISS. With no bar set, 53 neutral vacancies' filled levels in amorphous InGaZnO₄ were compared with the mean optical depths of states in two sorts of transistor, which were put down to vacancies only by comparison with DFT. On average HSE06's were 17 and 31% too shallow, DD-PBE0's 36 and 13% too deep, and HISS's within 15%. HSE06's gap of amorphous InGaZnO₄ is 21% under measured ones, and DD-PBE0's and HISS's are 8 to 9% over.", "cell": {"atoms": "In36 Ga24 Zn12 O102", "side_Å": 13.09, "film's_density_g/cm³": 6.15}, "site": "cell 6, site 150 (InGaZn), an O that was chosen at random, apart from its cell's others", "that_O_in_the_perfect_film": {"its_metals_(and_how_many_O_each_has)": "Ga at 1.82 Å (4 O), Zn at 1.88 Å (4 O), In at 2.14 Å (5 O)", "Bader_charge_e": -1.28, "electron's_potential_energy_over_the_mean_at_O_eV": 0.2, "atoms_within_3.5_Å_xyz": "O 0.00 0.00 0.00; Ga -0.76 0.91 -1.38; Zn 1.50 -1.12 -0.21; In 0.76 1.27 1.54; O 2.35 -0.16 1.48; O 0.65 2.70 0.07; O -1.81 -0.40 -2.17; O -1.78 -2.24 0.03; O 0.54 1.57 -2.51; O -2.83 0.78 0.97; O -0.69 0.59 2.98; Ga -2.89 -1.06 0.93; O -1.93 2.38 -1.28; O 1.69 -3.02 0.01"}, "cell's_gap_eV": {"r²SCAN": 1.32, "HSE06": 2.42, "DD-PBE0": 3.28, "HISS": 3.38, "HSE06, relaxed": 2.48}, "calculated_static_permittivity_in_the_correction": 14.0, "charges": [{"charge": "+2", "starting_structures": "25", "film's_change": {"furthest_move": "O by 0.83 Å", "move_over_0.5_Å": "3 O", "bonds_broken": "1 In–O", "bonds_made": "1 In–O, 1 Ga–O and 1 Zn–O"}, "atoms_within_3.5_Å_xyz": "O 0.21 2.02 -0.09; Ga -0.81 1.19 -1.50; Zn 1.48 -1.37 -0.58; In 0.82 1.18 1.67; O 1.94 -0.45 1.12; O -1.37 -1.91 0.08; O -1.75 -0.27 -2.04; O -2.71 0.84 0.92; O 0.65 1.40 -2.58; O -0.68 0.51 2.97; Ga -2.80 -1.02 0.91; Ga -1.59 -2.14 -1.99; O 0.27 -2.42 -2.29; O 3.08 -0.53 -1.30", "formation_energy_eV": {"r²SCAN": 3.33, "HSE06": 3.52, "DD-PBE0": 4.3, "HISS": 4.68, "HSE06, relaxed": 3.62}, "of_which_the_images'_correction_in_r²SCAN_eV": 0.38, "a_lower_form_one_hop_away": {"hop": "the vacancy moves", "barrier_in_r²SCAN_eV": 0.45, "formation_energy_eV": {"r²SCAN": 2.17, "HSE06": 2.37, "DD-PBE0": 3.14, "HISS": 3.46, "HSE06, relaxed": 2.46}}}, {"charge": "+1", "starting_structures": "5, of which 5 gave electrons to the conduction band", "no_form": "r²SCAN found none here, and the hybrids weren't tried."}, {"charge": "0", "starting_structures": "31, of which 5 gave electrons to the conduction band", "trapped_electrons": {"of_the_highest_filled_level": "Ga with 3 O has 20% (and gains 0.65 e), Zn with 3 O has 20% (and gains 0.45 e)", "closest_of_those_metals": "Ga–Zn at 2.65 Å, against 3.25 in the perfect film"}, "film's_change": {"furthest_move": "O by 0.55 Å", "move_over_0.5_Å": "1 O", "bonds_broken": "1 In–O, 1 Ga–O and 1 Zn–O", "bonds_made": "1 In–O"}, "atoms_within_3.5_Å_xyz": "Zn 1.24 -0.93 -0.32; Ga -0.54 0.78 -1.29; In 0.77 1.30 1.64; O 2.19 -0.19 1.38; O 0.61 2.54 0.04; O -1.70 -2.17 0.18; O -1.75 -0.42 -2.19; O -0.68 0.52 2.95; O -2.81 0.78 1.02; O 0.51 1.67 -2.56; O -1.85 2.31 -1.25; Ga -2.89 -1.06 1.01; O 1.53 -2.86 0.14", "trapped_electrons'_Kohn–Sham_level_eV": {"r²SCAN": -0.68, "HSE06": -1.25, "DD-PBE0": -2.03, "HISS": -1.77, "HSE06, relaxed": -1.31}, "formation_energy_eV": {"r²SCAN": 3.74, "HSE06": 3.56, "DD-PBE0": 3.6, "HISS": 4.04, "HSE06, relaxed": 3.57}}], "level_(+2/0)_from_the_conduction_edge_eV": {"r²SCAN": 0.2, "HSE06": 0.02, "DD-PBE0": -0.35, "HISS": -0.32, "HSE06, relaxed": -0.02}, "that_level_with_the_lower_forms_one_hop_away_eV": {"r²SCAN": 0.78, "HSE06": 0.6, "DD-PBE0": 0.23, "HISS": 0.29, "HSE06, relaxed": 0.55}, "stable_charge_at_the_conduction_edge,_before_any_hop": {"r²SCAN": "+2", "HSE06": "+2", "DD-PBE0": "0", "HISS": "0", "HSE06, relaxed": "0"}, "those_methods_agree_on_it": false, "notes": ["In DD-PBE0, HISS and relaxed HSE06, the other charge is the stable one after that hop."], "note_on_the_runs": "A run of rough relaxations has up to four, with the time of all and the steps of the longest.", "run_times": ["rough r²SCAN relaxations of a search, in our DFT code, 21 runs (173 to 174 atoms): 50 to 499 s each on 8 vCPUs (AMD EPYC).", "relaxations with a learned potential, and not DFT, 2 runs (173 atoms): 7 to 8 s each on one shared H100.", "r²SCAN relaxation and single point, in our DFT code, 4 runs (173 to 174 atoms): 177 to 333 s each on 8 vCPUs (AMD EPYC).", "single points in HSE06, DD-PBE0, HISS, with the search for lower states, in our DFT code, 3 runs (173 to 174 atoms): 38 to 47 s each on one H200.", "HSE06 relaxation and single point, in our DFT code, 3 runs (173 to 174 atoms): 20 to 26 s each on one H200.", "rough r²SCAN relaxations of a search, in our DFT code, 2 runs (173 atoms): 266 to 468 s each on 4 vCPUs (AMD EPYC).", "the molecule O₂ in each method, in our DFT code (2 atoms): 291 s on 8 vCPUs (AMD EPYC).", "r²SCAN force constants by finite differences, in our DFT code (174 atoms): 167 s on 8 vCPUs (AMD EPYC).", "single points in r²SCAN, HSE06, DD-PBE0, HISS, with the search for lower states, in our DFT code (174 atoms): 124 s on one H200.", "single points in HSE06, with the search for lower states, in our DFT code (174 atoms): 36 s on one H200."]}